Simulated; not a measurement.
{"formula": "LiAuF5", "space_group": "P-1", "property": "Bader charges", "method": {"name": "r²SCAN, with Bader's analysis of the density", "program": "our DFT code", "known_error": "In our tests on over 100 crystals, our DFT code's and VASP's mean charges of an element differed by 0.01 e in the median, and by about 0.3 e at most, in perchlorates, where our DFT code's match a calculation with all the electrons."}, "notes": ["Sites are numbered by element in the order of the structure's list, and are given only where an element's atoms differ by 0.05 e or more.", "A Bader charge is not an oxidation state: in a salt it's usually smaller, and in an alloy it also counts how the atoms share the space.", "Our own script averages the atoms' charges, and gives any maximum of the density on a bond between two like atoms of a non-metal or metalloid to those atoms.", "The values leave out spin–orbit coupling.", "The remaining notes are on the crystal's structure and ground state.", "In our tests on compounds of Rh, Ir, Pd, Pt or Au with oxygen or a halogen, the gap in r²SCAN was typically 30 to 50% narrower than HSE06's, which may itself be too wide.", "With spin–orbit coupling a gap in r²SCAN is usually too narrow, so it needn't be nearer the real one than the gap without."], "caution": "The crystal's structure or ground state is in some doubt; see the notes after the results.", "structure": {"cell": {"a": 5.074, "b": 5.712, "c": 7.704, "alpha": 87.35, "beta": 112.56, "gamma": 110.05}, "sites": [["Li", "2i", 0.3685, 0.0848, 0.7354], ["Au", "1a", 0, 0, 0], ["Au", "1g", 0, 0.5, 0.5], ["F", "2i", 0.0142, 0.1426, 0.2248], ["F", "2i", 0.1756, 0.7709, 0.1454], ["F", "2i", 0.2905, 0.8371, 0.556], ["F", "2i", 0.3218, 0.3765, 0.6425], ["F", "2i", 0.4037, 0.2044, 1.0272]], "relaxed_in": "r²SCAN", "starting_structure": "a calculated one from the Alexandria database"}, "values": {"mean_charges_e": {"Li": 0.92, "Au": 1.89, "F": -0.56}, "charges_of_unlike_sites_e": {"Au1": 2.2, "Au2": 1.58, "F1": -0.53, "F2": -0.53, "F3": -0.61, "F4": -0.62, "F5": -0.52}, "mean_basin_volumes_Å3": {"Li": 3.1, "Au": 15.2, "F": 15.4}}, "ground_state": {"method": "r²SCAN", "program": "our DFT code", "energy_above_hull_meV_per_atom": 27, "magnetic_order": "none"}, "notes_on_the_results": {"notes": ["The remaining notes are on the crystal's structure and ground state.", "The crystal's relaxation moved far from the starting structure.", "Started from a learned potential's guess instead, DFT relaxes the crystal into another form, with space group P-1 and 13.31 Å³ per atom, which is 9 meV per atom lower, and which the energy above the hull doesn't count."]}, "run_times": {"this_property": ["Our DFT code, r²SCAN single point with Bader charges (14 atoms, 224 k-points): 13 s on 16 vCPUs (Intel Xeon)."]}}